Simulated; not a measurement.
{"formula": "Cs3Re2SF10", "space_group": "I4/mmm", "property": "Bader charges", "method": {"name": "r²SCAN, with Bader's analysis of the density", "program": "our DFT code", "known_error": "In our tests on over 100 crystals, our DFT code's and VASP's mean charges of an element differed by 0.01 e in the median, and by about 0.3 e at most, in perchlorates, where our DFT code's match a calculation with all the electrons."}, "notes": ["A Bader charge is not an oxidation state: in a salt it's usually smaller, and in an alloy it also counts how the atoms share the space.", "Our own script averages the atoms' charges, and gives any maximum of the density on a bond between two like atoms of a non-metal or metalloid to those atoms.", "Electrons between the atoms, as in an electride, count as an atom's unless the density has a maximum there.", "The values leave out spin–orbit coupling.", "The remaining notes are on the crystal's structure and ground state.", "Without a U, r²SCAN can turn an insulating oxide or halide with moments into a metal.", "The magnetic orders were compared without spin–orbit coupling, which is strong on Re, and can change which is lowest.", "r²SCAN can give a metal moments that are too large, or that the real one lacks, and can choose the wrong order."], "caution": "The crystal's structure or ground state is in some doubt; see the notes after the results.", "structure": {"cell": {"a": 6.058, "c": 18.792}, "sites": [["Cs", "2a", 0, 0, 0], ["Cs", "4d", 0, 0.5, 0.25], ["Re", "4e", 0, 0, 0.3864], ["S", "2b", 0, 0, 0.5], ["F", "4e", 0, 0, 0.2799], ["F", "16m", 0.225, 0.225, 0.3756]], "relaxed_in": "r²SCAN", "starting_structure": "a calculated one, made by putting other elements into a structure from the Materials Project or the Crystallography Open Database and relaxing it with the learned potential PET-OMat"}, "values": {"mean_charges_e": {"Cs": 0.95, "Re": 2.41, "S": -0.62, "F": -0.7}, "mean_basin_volumes_Å3": {"Cs": 35.8, "Re": 11.4, "S": 29.0, "F": 16.2}}, "ground_state": {"method": "r²SCAN", "program": "our DFT code", "energy_above_hull_meV_per_atom": 62, "magnetic_order": "antiferromagnetic"}, "notes_on_the_results": {"notes": ["The basins leave out 7% of the cell, where the density is under 0.001 electrons per bohr³.", "The remaining notes are on the crystal's structure and ground state.", "The Re ions lie on a symmetry axis and, by a rough count from the net moment, may have their d level partly filled. Uniform strains that split it led to no clearly lower state, but no run started from a Jahn–Teller distortion that alternates from ion to ion. So r²SCAN could have missed a gap that needs such a distortion, or an order of the orbitals or charges.", "The ground state's Fermi level lies less than 0.1 eV above a gap of about 0.3 eV, with 2 electrons between them for every 32 atoms, and less than 0.1 eV below a gap of about 1.3 eV, with 2 holes between them for every 32 atoms."]}, "run_times": {"this_property": ["Our DFT code, r²SCAN single point with Bader charges (32 atoms, 128 k-points, spin-polarised): 3.7 min on 16 vCPUs (Intel Xeon)."]}}